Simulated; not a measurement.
{"material": "amorphous SiO₂/largely crystalline HfO₂ with an oxide layer of 75% Sr and 25% Ga", "family": "dipole layers between amorphous silica and largely crystalline hafnia", "design": {"dopant": "Sr", "codopant": "Ga", "share": 25}, "added_cations_1e14_per_cm2": {"Ga": 1.81, "Sr": 5.44}, "method": "Learned potentials made this structure. NEP89 quenched the two films, and PET-MAD relaxed them, and then, with every mass set to 25 u, melted the middle of the stack at 5000 K, held it at 3200 K for 4.5 ps, cooled it to 1400 K in 9 ps and then to 100 K, and relaxed it. r²SCAN at 500 eV (PAW, Γ point, dipole correction) then relaxed it for up to 12 steps, towards 0.12 eV/Å. Atoms tagged 0 stayed where the potentials put them, and those tagged 2 moved as one body. The undoped stacks' and crystalline oxides' values were calculated beforehand in the DFT code, with the same PAW files. A threshold shift is the vacuum step of a blank, which is the same stack with a layer of HfO₂, less this stack's.", "check_against_measurements": "This method missed its check: for six elements, differences between mean shifts were 0.32 V off, where 0.25 was allowed and predicting no change gives 0.44. That supports a large change's direction, and not its size. The other quantities are unchecked. No measured shift was compared for Ga. Measured with Sr alone, in other stacks: the most negative of five caps of unknown dose (Kirsch et al., Applied Physics Letters, 2008), whose shifts were 0.25 to 0.6 V in size (Sivasubramani et al., VLSI Symposium 2007).", "limits": "There is no silicon channel, gate metal or fixed charge, and the layer was put at the interface by hand. The potentials have no explicit long-range electrostatics. PET-MAD's energies favour large dipoles more than r²SCAN's do, so it probably exaggerates differences between layers. The slab's free faces can set its gap. The melt's height is fixed by an assumed volume for each oxide, which the added thickness mostly repeats.", "note": "This is one small glass. Its step scatters from glass to glass by 0.6 to 1.2 V, depending on the layer, so only the mean of many is a prediction. A state's shares are as the DFT code divides it among the atoms, and another division would give other shares.", "zero_of_the_shifts": "The blank only adds HfO₂ to HfO₂, which should shift nothing, yet its vacuum step lies 0.26 ± 0.05 V from that of the stack with no layer, for an unknown cause. So the zero of these shifts is unsure by about that much, and those from the blank were mostly more negative than the measured ones.", "threshold_shift_of_all_cells_V": {"mean": -0.777, "standard_error": 0.074, "cells": 128, "mean_from_the_stack_with_no_layer": -0.512}, "r2SCAN": {"vacuum_step_hafnia_less_silica_eV": 0.187, "slab_gap_eV": 3.69, "highest_filled_state_shares": {"Si": 0.0, "O": 0.92, "Hf": 0.05, "Sr": 0.02, "Ga": 0.0}, "lowest_empty_state_shares": {"Si": 0.19, "O": 0.67, "Hf": 0.03, "Sr": 0.09, "Ga": 0.03}, "threshold_shift_V": -1.727, "largest_force_left_eV_per_angstrom": 0.045, "dopants": {"Ga": {"effective_coordination_number": 3.94, "oxygen_bond_angstrom": 1.864, "share_of_its_oxygens_on_Si": 0.29, "share_of_its_oxygens_on_Hf": 0.71}, "Sr": {"effective_coordination_number": 4.98, "oxygen_bond_angstrom": 2.515, "share_of_its_oxygens_on_Si": 0.38, "share_of_its_oxygens_on_Hf": 0.62}}, "Si_O_Si_bridges": 44, "oxygens_on_one_Si": 8, "O_O_bonds": 0}, "structure_from_the_learned_potentials": {"cell_angstrom": [10.5, 10.5, 29.0], "elements": "Si O Si O O O O Si Si Si O Si Si O O O O O Si O O O Si Si O O Si O O Si Si O Si O O O O O Si O O Si O O O O O Si Si O O O O Si Si O O O O O O Si Si O O O O Si O Si O O O Hf Hf O Hf Hf O Hf Hf O O O O O O O O O Hf Hf Hf O O O O O O O Hf Hf Hf Hf O O O O Hf O O O Hf O O Hf O O O O O Hf O O O O O Hf O O O O Hf O Hf Hf Hf Hf O O O O O Hf Sr O Sr Sr O O O Sr O O O Sr O Ga Ga O Sr", "tags": "11111001000011011001110101010110000100111000010100101100000111001011101122211121121121111122211112121112121211111212221211212212111211111211122111111111111111111", "positions_angstrom": [[6.421, 6.86, 9.69], [8.439, 4.212, 12.318], [1.822, 4.431, 10.646], [4.03, 2.021, 12.345], [7.417, 0.287, 10.035], [4.228, 0.771, 6.011], [3.615, 0.023, 8.365], [10.356, 6.693, 10.12], [8.544, 1.323, 6.127], [1.654, 8.799, 6.631], [7.317, 7.693, 6.108], [6.32, 3.353, 6.163], [8.26, 8.43, 13.728], [7.618, 3.775, 9.777], [10.498, 6.438, 8.552], [6.527, 5.806, 10.959], [8.903, 6.153, 10.526], [3.289, 8.769, 6.462], [4.272, 9.977, 6.98], [6.766, 8.329, 10.202], [2.305, 2.433, 14.276], [0.414, 10.213, 12.195], [1.027, 1.058, 5.842], [6.189, 3.207, 9.192], [3.034, 5.487, 8.028], [5.554, 2.187, 10.253], [7.544, 6.204, 6.75], [0.213, 8.235, 10.48], [8.376, 9.32, 7.991], [5.404, 1.468, 11.714], [7.927, 4.895, 10.981], [3.107, 3.1, 7.137], [0.102, 6.146, 6.972], [7.594, 2.522, 5.578], [7.888, 10.376, 5.711], [6.673, 1.709, 12.698], [9.104, 5.886, 6.443], [1.35, 9.315, 8.173], [3.066, 3.151, 13.064], [9.86, 0.15, 9.798], [0.814, 5.674, 10.979], [2.081, 4.222, 7.672], [1.308, 1.248, 7.448], [0.946, 4.78, 6.665], [2.177, 1.953, 5.064], [1.811, 3.428, 11.897], [8.712, 1.345, 7.771], [6.861, 9.665, 11.1], [7.343, 9.203, 6.711], [6.665, 4.953, 6.17], [7.404, 9.01, 14.96], [1.139, 9.95, 5.584], [5.413, 10.31, 11.5], [4.074, 5.541, 9.232], [8.544, 0.18, 8.895], [5.803, 9.532, 7.103], [6.145, 2.661, 7.641], [0.892, 7.412, 6.322], [7.179, 6.339, 8.329], [8.189, 6.851, 13.556], [1.522, 3.782, 9.175], [0.473, 9.849, 10.625], [2.012, 0.276, 8.559], [4.918, 3.121, 5.326], [3.264, 5.219, 10.605], [10.025, 1.533, 5.482], [1.788, 0.231, 10.154], [0.856, 9.196, 13.435], [5.188, 4.453, 9.02], [3.613, 2.255, 5.837], [4.799, 6.969, 9.409], [1.624, 7.868, 13.025], [1.877, 9.82, 22.087], [8.883, 8.148, 23.218], [0.144, 5.712, 21.609], [0.092, 6.362, 19.697], [8.961, 2.81, 21.009], [9.116, 2.649, 16.671], [8.893, 4.722, 22.115], [1.565, 2.675, 16.169], [5.34, 7.806, 19.387], [7.134, 6.903, 23.345], [3.146, 1.208, 16.685], [9.014, 2.054, 19.005], [5.381, 1.756, 22.792], [3.145, 3.778, 16.732], [8.864, 10.084, 18.263], [5.549, 7.629, 17.429], [0.321, 6.306, 15.767], [5.656, 4.733, 16.895], [3.624, 0.421, 22.624], [7.125, 0.42, 22.636], [5.381, 8.157, 23.211], [5.322, 3.153, 18.972], [3.584, 3.78, 20.716], [0.083, 9.093, 19.859], [1.887, 1.809, 19.148], [3.636, 9.343, 23.928], [7.132, 2.374, 17.435], [8.884, 1.752, 22.808], [0.139, 0.563, 18.898], [5.538, 8.514, 15.648], [3.386, 0.426, 18.771], [3.644, 5.715, 21.608], [3.678, 6.467, 19.653], [1.883, 1.756, 22.79], [6.95, 6.23, 19.568], [1.872, 7.249, 21.411], [6.887, 4.467, 18.379], [3.816, 1.202, 20.724], [5.482, 2.724, 15.105], [6.936, 9.111, 19.558], [1.874, 2.811, 21.001], [5.394, 4.729, 22.105], [7.227, 3.832, 20.492], [0.123, 0.418, 22.635], [5.374, 7.248, 21.405], [3.633, 6.901, 23.348], [0.157, 1.237, 16.912], [0.129, 9.338, 23.936], [1.731, 9.838, 18.245], [7.241, 0.711, 18.768], [7.123, 9.341, 23.936], [1.608, 7.075, 17.792], [1.893, 4.726, 22.106], [0.134, 6.897, 23.354], [7.067, 1.284, 20.723], [7.149, 5.713, 21.607], [0.153, 3.783, 20.603], [5.295, 0.628, 18.041], [10.268, 3.219, 15.03], [5.383, 9.821, 22.076], [4.839, 2.718, 16.956], [9.095, 7.363, 17.736], [10.416, 5.753, 17.579], [8.823, 8.185, 19.449], [5.344, 2.879, 21.005], [1.88, 8.152, 23.216], [8.548, 4.606, 17.273], [8.151, 1.588, 15.112], [0.067, 1.255, 20.848], [8.886, 7.245, 21.41], [8.877, 9.816, 22.09], [1.866, 7.993, 19.464], [6.427, 4.935, 14.422], [5.161, 6.973, 14.543], [10.317, 5.638, 13.654], [0.202, 8.791, 16.419], [3.736, 9.072, 19.554], [3.537, 8.747, 15.958], [9.851, 8.859, 14.047], [3.522, 6.156, 16.662], [1.573, 10.128, 14.551], [0.463, 3.807, 17.45], [3.729, 4.576, 13.37], [9.37, 1.958, 13.104], [5.102, 10.457, 14.761], [6.431, 1.273, 14.537], [3.264, 10.422, 15.314], [7.836, 9.344, 12.356], [3.748, 6.851, 12.621]]}, "structure_after_r2SCAN": {"cell_angstrom": [10.5, 10.5, 29.0], "elements": "Si O Si O O O O Si Si Si O Si Si O O O O O Si O O O Si Si O O Si O O Si Si O Si O O O O O Si O O Si O O O O O Si Si O O O O Si Si O O O O O O Si Si O O O O Si O Si O O O Hf Hf O Hf Hf O Hf Hf O O O O O O O O O Hf Hf Hf O O O O O O O Hf Hf Hf Hf O O O O Hf O O O Hf O O Hf O O O O O Hf O O O O O Hf O O O O Hf O Hf Hf Hf Hf O O O O O Hf Sr O Sr Sr O O O Sr O O O Sr O Ga Ga O Sr", "tags": "11111001000011011001110101010110000100111000010100101100000111001011101122211121121121111122211112121112121211111212221211212212111211111211122111111111111111111", "positions_angstrom": [[6.378, 6.911, 9.65], [8.288, 4.256, 12.328], [1.803, 4.465, 10.619], [3.836, 2.014, 12.344], [7.348, 0.351, 9.951], [4.228, 0.771, 6.011], [3.615, 0.023, 8.365], [10.347, 6.726, 10.117], [8.544, 1.323, 6.127], [1.654, 8.799, 6.631], [7.317, 7.693, 6.108], [6.32, 3.353, 6.163], [7.965, 8.584, 13.678], [7.588, 3.792, 9.769], [10.498, 6.438, 8.552], [6.495, 5.861, 10.903], [8.913, 6.152, 10.549], [3.289, 8.769, 6.462], [4.272, 9.977, 6.98], [6.707, 8.395, 10.124], [2.038, 2.577, 14.259], [0.307, 10.276, 12.19], [1.027, 1.058, 5.842], [6.156, 3.228, 9.192], [3.034, 5.487, 8.028], [5.444, 2.278, 10.271], [7.544, 6.204, 6.75], [0.184, 8.276, 10.456], [8.376, 9.32, 7.991], [5.23, 1.518, 11.71], [7.867, 4.931, 10.963], [3.107, 3.1, 7.137], [0.102, 6.146, 6.972], [7.594, 2.522, 5.578], [7.888, 10.376, 5.711], [6.46, 1.757, 12.733], [9.104, 5.886, 6.443], [1.35, 9.315, 8.173], [2.899, 3.183, 13.054], [9.839, 0.181, 9.798], [0.861, 5.759, 10.959], [2.081, 4.222, 7.672], [1.308, 1.248, 7.448], [0.946, 4.78, 6.665], [2.177, 1.953, 5.064], [1.715, 3.448, 11.836], [8.712, 1.345, 7.771], [6.722, 9.753, 11.002], [7.343, 9.203, 6.711], [6.665, 4.953, 6.17], [7.073, 9.193, 14.871], [1.139, 9.95, 5.584], [5.268, 10.384, 11.376], [4.076, 5.557, 9.221], [8.544, 0.18, 8.895], [5.803, 9.532, 7.103], [6.145, 2.661, 7.641], [0.892, 7.412, 6.322], [7.179, 6.339, 8.329], [7.883, 7.012, 13.486], [1.49, 3.8, 9.156], [0.438, 9.889, 10.644], [2.012, 0.276, 8.559], [4.918, 3.121, 5.326], [3.271, 5.208, 10.58], [10.025, 1.533, 5.482], [1.768, 0.231, 10.152], [0.58, 9.291, 13.495], [5.2, 4.492, 8.952], [3.613, 2.255, 5.837], [4.767, 7.003, 9.339], [1.281, 7.915, 13.128], [1.432, 10.145, 22.049], [8.438, 8.473, 23.18], [-0.301, 6.037, 21.571], [-0.367, 6.686, 19.66], [8.518, 3.138, 20.986], [8.737, 2.933, 16.694], [8.447, 5.047, 22.077], [1.193, 2.918, 16.145], [4.942, 8.133, 19.364], [6.689, 7.228, 23.307], [2.762, 1.439, 16.675], [8.614, 2.352, 18.965], [4.936, 2.081, 22.754], [2.771, 4.026, 16.654], [8.453, 10.381, 18.24], [5.213, 7.853, 17.416], [-0.208, 6.623, 15.751], [5.277, 4.966, 16.806], [3.179, 0.746, 22.586], [6.68, 0.745, 22.598], [4.935, 8.482, 23.173], [4.875, 3.493, 18.931], [3.137, 4.11, 20.681], [-0.34, 9.404, 19.84], [1.461, 2.123, 19.108], [3.19, 9.668, 23.89], [6.728, 2.683, 17.435], [8.439, 2.077, 22.77], [-0.265, 0.862, 18.894], [5.206, 8.66, 15.599], [2.975, 0.734, 18.762], [3.199, 6.04, 21.57], [3.24, 6.786, 19.585], [1.438, 2.081, 22.752], [6.508, 6.545, 19.541], [1.427, 7.574, 21.373], [6.459, 4.779, 18.341], [3.38, 1.531, 20.69], [5.134, 2.857, 15.072], [6.506, 9.445, 19.542], [1.426, 3.139, 20.967], [4.949, 5.054, 22.066], [6.788, 4.153, 20.448], [-0.322, 0.743, 22.597], [4.929, 7.574, 21.367], [3.188, 7.226, 23.31], [-0.231, 1.516, 16.905], [-0.316, 9.663, 23.898], [1.321, 10.14, 18.233], [6.831, 1.014, 18.758], [6.678, 9.666, 23.898], [1.144, 7.388, 17.754], [1.448, 5.051, 22.068], [-0.311, 7.222, 23.316], [6.647, 1.612, 20.688], [6.704, 6.038, 21.569], [-0.294, 4.114, 20.56], [4.891, 0.951, 18.035], [9.934, 3.44, 14.996], [4.937, 10.146, 22.038], [4.472, 2.961, 16.915], [8.623, 7.654, 17.724], [9.965, 6.049, 17.559], [8.398, 8.494, 19.431], [4.894, 3.207, 20.966], [1.434, 8.477, 23.178], [8.144, 4.884, 17.271], [7.819, 1.768, 15.186], [-0.362, 1.592, 20.819], [8.441, 7.57, 21.372], [8.432, 10.141, 22.052], [1.445, 8.309, 19.42], [6.016, 5.058, 14.347], [4.82, 7.144, 14.47], [9.968, 5.77, 13.681], [-0.348, 9.113, 16.437], [3.33, 9.384, 19.518], [3.235, 8.918, 15.974], [9.53, 9.065, 14.023], [3.138, 6.404, 16.833], [1.249, 10.253, 14.608], [0.076, 4.109, 17.384], [3.628, 4.596, 13.282], [9.102, 2.022, 13.197], [4.771, 10.616, 14.792], [6.121, 1.406, 14.58], [2.93, 10.598, 15.373], [7.654, 9.478, 12.285], [3.362, 6.896, 12.643]]}, "run_times": ["melt and quench of 2 cells with the learned potential PET-MAD, 64 runs (161 atoms): 2,079 to 7,228 s each on 4 vCPUs (AMD EPYC, Intel Xeon).", "r²SCAN relaxation, 128 runs (161 atoms): 100 to 903 s each on 16 vCPUs (AMD EPYC, Intel Xeon).", "HSE06 single point, 4 runs (161 atoms): 386 to 603 s each on 16 vCPUs (AMD EPYC)."]}